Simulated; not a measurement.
{"formula": "LaZn2Al2", "space_group": "I4/mmm", "property": "phonon-limited electrical resistivity", "method": {"name": "Harmonic phonons and their coupling to the electrons by linear response in r²SCAN, without spin–orbit coupling, and then the Boltzmann equation, whose result our own script scales to the converged plasma energy", "program": "dft", "known_error": "In our tests it gave 0.35 to 1.6 times the measured resistivities of 37 compounds, and typically 0.85 times."}, "notes": ["The mesh of phonons stands for a supercell 12 Å wide. The electrons' smearing of 0.4 eV, with which the phonons were calculated, can hide a weak charge-density wave. For the sums over the Fermi surface, the phonons and their coupling were interpolated onto a much denser mesh.", "The resistivity that is given without an axis is the inverse of the conductivity's mean over directions, the mean free path is a mean too, and the plasma energy a root mean square.", "In our tests on 20 superconductors, λ in r²SCAN was typically 1.5 times the value inferred from experiment."], "caution": "Some of these results are doubtful; see the notes after them.", "values": {"resistivity_300K_microohm_cm": 14, "resistivity_by_axis_300K_microohm_cm": {"a": 12, "c": 23}, "resistivity_rise_300K_percent_per_K": 0.37, "resistivity_77K_microohm_cm": 2.1, "resistivity_of_8nm_wire_along_best_of_three_axes_300K_microohm_cm": 33, "current_weighted_mean_free_path_300K_nm": 13, "drude_lifetime_300K_fs": 15, "electronic_thermal_conductivity_by_wiedemann_franz_300K_W_per_m_K": 53, "plasma_energy_eV": 4.8, "plasma_energy_by_axis_eV": {"a": 5.2, "c": 3.9}, "root_mean_square_fermi_speed_1e6_m_per_s": 0.76, "states_of_both_spins_at_fermi_level_per_eV_per_atom": 0.3, "electron_phonon_coupling_lambda": 0.28, "transport_electron_phonon_coupling": 0.28, "phonon_energy_below_which_half_of_the_transport_coupling_lies_meV": 15, "phonon_energy_below_which_half_of_the_resistivity_at_77K_lies_meV": 13}, "structure": {"cell": {"a": 4.245, "c": 10.96}, "sites": [["La", "2a", 0, 0, 0], ["Zn", "4e", 0, 0, 0.3866], ["Al", "4d", 0, 0.5, 0.25]], "relaxed_in": "r²SCAN", "starting_structure": "a measured one from the Crystallography Open Database"}, "ground_state": {"method": "r²SCAN", "program": "dft", "energy_above_hull_meV_per_atom": 0, "magnetic_order": "none"}, "notes_on_the_results": {"notes": ["In μΩ cm, the resistivity is 1207 times the transport coupling, λ_tr, over the square of the plasma energy in eV, times 0.95 for how fully 300 K excites the phonons, and times 0.99 for the rest: the current favours the states that scatter least, and the bands change within kT of the Fermi level. The rise with temperature and the value at 77 K are by Ziman's formula, which at 77 K lay 10 to 80% above the full Boltzmann equation in our tests.", "The wire is a square one along a, the best of three directions at right angles, whose walls scatter every electron diffusely. Wires in other directions may differ: in our two tests on cubic metals, they gave up to 7% more in NiAl, and about twice as much in ReO₃.", "The mean free path isn't scaled to the converged plasma energy, and its convergence with the mesh for the Fermi surface wasn't checked. With an eighth of the points on the mesh for the Fermi surface, the resistivity comes out within 1%, and the wire's differs by under 1%. The full mesh's density of states is within 3% of the converged one. The phonons' own mesh wasn't refined. At q = (0.5, 0, 0.5) in the reciprocal axes of the cell that is given, where a distortion would double the primitive cell, the phonons are merely interpolated, so an instability there could be missed."]}, "run_times": {"this_property": ["r²SCAN single point, 2 runs (5 atoms): 3 s (128 k-points) and 7 s (864 k-points) on 4 vCPUs.", "r²SCAN relaxation (5 atoms, 400 k-points, 2 steps): 5 s on 4 vCPUs (AMD EPYC).", "r²SCAN DFPT electron–phonon coupling with its ground state, Boltzmann resistivity and Eliashberg equations (5 atoms, 432 k-points, 16-point q-mesh, 8,192-point fine k- and q-mesh): 79 min on 16 vCPUs (Intel Xeon).", "Together these used 21 vCPU-hours."]}}